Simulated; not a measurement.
{"formula": "NaVO3", "space_group": "Pnma", "property": "band gap under pressure", "method": {"name": "r²SCAN, from cells of slightly less and more volume with the shape and atoms relaxed, at 0 K", "program": "dft", "known_error": "In our tests of r²SCAN on nine mostly stiff crystals without moments, the gap's dE/d ln V was on average 1.0 eV from the measured one and its dE/dP 7 meV per GPa, though a soft crystal's error per GPa can be many times that."}, "notes": ["The remaining notes are on the crystal's structure and ground state.", "A real form can lie above another if it is made at high pressure or temperature. DFT can also misrank two forms, as r²SCAN puts rutile above anatase, and hcp Co above bcc.", "In a chromate or an alkali metal's vanadate, the gap in r²SCAN can be too wide, as four were by 15 to 23% in our tests."], "values": {"gap_slope_with_pressure_meV_per_GPa": 43.3, "gap_slope_with_log_volume_eV": -1.19, "least_direct_gap_slope_with_log_volume_eV": -1.1, "hydrostatic_bulk_modulus_GPa": 27.6}, "structure": {"cell": {"a": 14.3, "b": 3.591, "c": 5.336}, "sites": [["Na", "4c", 0.1722, 0.25, 0.1171], ["V", "4c", 0.4142, 0.25, 0.0749], ["O", "4c", 0.0524, 0.25, 0.4997], ["O", "4c", 0.3152, 0.25, 0.9128], ["O", "4c", 0.3893, 0.25, 0.373]], "relaxed_in": "r²SCAN", "starting_structure": "a measured one from the Crystallography Open Database"}, "ground_state": {"method": "r²SCAN", "program": "dft", "energy_above_hull_meV_per_atom": 10, "band_gap_eV": 3.37, "magnetic_order": "none"}, "notes_on_the_results": {"notes": ["With 2% less and more volume (steps of 0.02 in ln V), and the shape and atoms relaxed, the pressure changes by +0.61 and −0.49 GPa, which is a bulk modulus of 27.6 GPa. Each 1% of volume changes a by 0.24%, b by 0.03% and c by 0.73%.", "The r²SCAN gap changes by +23 meV when squeezed and by −25 meV when stretched, so dE/d ln V is −1.19 eV and dE/dP is 43.3 meV per GPa.", "The least direct gap changes by +22 meV when squeezed and by −22 meV when stretched, so its dE/d ln V is −1.10 eV and its dE/dP is 39.7 meV per GPa.", "The remaining notes are on the crystal's structure and ground state.", "The crystal lies 10 meV per atom above another structure of this formula, one from the Materials Project in space group C2/c."]}, "run_times": {"this_property": ["r²SCAN relaxation in a fixed cell, 6 runs (20 atoms, 140 k-points): from 11 s (4 steps) to 23 s (6 steps) on 16 vCPUs (AMD EPYC), summing to 1.7 min.", "r²SCAN single point with band energies, 3 runs (20 atoms, 40 k-points): from 8 s (bands at 57 k-points) to 8 s (bands at 47 k-points) on 16 vCPUs (AMD EPYC), summing to 24 s.", "Together these used 34 vCPU-minutes."]}}